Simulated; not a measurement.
{"material": "Ge/Al₀.₇₅Ga₀.₂₅As on GaAs(110)", "family": "junctions between semiconductors of different families", "design": {"substrate": "GaAs", "face": "110", "first": "Ge", "second": "Al0.75Ga0.25As"}, "junction": "Ge/Al₀.₇₅Ga₀.₂₅As on GaAs(110)", "substrate": "GaAs", "face": "110", "method": "VASP. Each layer is strained to the substrate's lattice and relaxed in r²SCAN+rVV10. Its band edges are HSE06's, plus the shift that spin–orbit coupling gives the valence edge in r²SCAN. A superlattice of the two, relaxed in r²SCAN, lines them up. An alloy's conduction edge is the centre of its lowest unfolded valley. Its valence edge comes from the centre of its cell's three top levels, split again by the standard three-band formula, with its parents' calculated splitting under this strain and the cell's own strength of spin–orbit coupling.", "check_against_measurements": {"summary": "Against 14 measured junctions between families, the barrier for holes missed by 0.38 eV on average and by up to 0.75. Ten have germanium or its tin alloy as one side, six of them from one laboratory, and all ten steps came out too large in size. Only two join a III–V to a II–VI, and both came out about 0.2 eV too small. The other two, with silicon and copper chloride, came out 0.6 eV too small, and silicon-rich layers were left out of these rules after that was seen. Ten were measured on (001), where the offset depends on the interface's make-up, and all were calculated on (110). Barriers for electrons missed by 0.34 on average, their changes were no better than predicting none, and the gaps weren't scored.", "properties": {"barrier for holes": {"bar": "missed, with values 0.38 eV off on average against a bar of 0.34, though its error in a change is 0.17 where predicting no change has 0.49", "least_change_taken_as_resolved": "0.65 eV"}}, "failed": {"barrier for electrons": "an error in a change of 0.34 eV, against a bar of 0.17 and 0.33 for predicting no change"}}, "limits": "The atoms are at rest and the interfaces abrupt. Each layer is taken as coherent and uniform, whether or not it could be grown so. This method's gaps are mostly too small, by up to about 0.3 eV in cubic III–V compounds, 0.5 in cubic II–VI ones and 0.9 in ZnO, so it can close a narrow gap that is really open. Real interfaces between families mix and dope each other, which is left out. Against the centre of the top levels in cells of 256 atoms, in r²SCAN without spin–orbit coupling, an alloy's valence edge was mostly within 0.04 eV, but up to 0.12 too low in alloys of very unlike anions, whose highest, partly localised level lay up to 0.18 above it. The small cell also mixes the valleys, so the conduction edge can lie 0.3 eV above the cell's lowest level, and is then uncertain by about 0.1.", "definition": "A barrier is the step in energy that a carrier meets in passing from the first layer into the second, as the mean of the superlattice's two interfaces. For electrons it is the second layer's conduction edge less the first's, and for holes the first layer's valence edge less the second's.", "barriers_eV": {"HSE06": {"electrons": 0.151, "holes": 1.093}, "HSE06 with spin–orbit coupling": {"electrons": 0.151, "holes": 1.093}}, "alignment_as_calculated": "of type I, with both carriers in the first layer, though its smaller barrier is near enough to zero for the method's error to change the type", "first_layer": {"material": "Ge", "cell": "four atoms", "unstrained_a_by_Vegards_law_A": 5.65, "mean_strain_in_plane_percent": 0.02, "strain_along_growth_axis_percent": 0.04, "mean_tensile_stress_in_plane_GPa": -0.0, "mean_bond_lengths_A": {"Ge–Ge": 2.447}, "band_gap_eV": {"HSE06": 0.806, "HSE06 with spin–orbit coupling": 0.711}, "HSE06_valleys_above_conduction_edge_eV": {"L": [0.0, 0.0, -0.0, -0.0], "Γ": [0.08], "Δ": [0.24, 0.24, 0.24], "X": [0.44, 0.44, 0.44]}, "r2SCAN_splitting_of_top_two_valence_bands_eV": 0.002, "structure_before_relaxing": {"cell_A": [[3.996, 0.0, 0.0], [0.0, 5.651, 0.0], [0.0, 0.0, 3.995]], "symbols": ["Ge", "Ge", "Ge", "Ge"], "positions_A": [[0.0, 0.0, 0.999], [0.0, 1.413, 2.996], [1.998, 2.826, 2.996], [1.998, 4.238, 0.999]]}, "structure_after_relaxing": {"cell_A": [[3.996, 0.0, 0.0], [0.0, 5.651, 0.0], [0.0, 0.0, 3.997]], "symbols": ["Ge", "Ge", "Ge", "Ge"], "positions_A": [[0.0, 0.0, 0.999], [-0.0, 1.413, 2.998], [1.998, 2.826, 2.998], [1.998, 4.238, 0.999]]}}, "second_layer": {"material": "Al0.75Ga0.25As", "cell": "one special quasirandom structure of 32 atoms", "unstrained_a_by_Vegards_law_A": 5.662, "mean_strain_in_plane_percent": -0.19, "strain_along_growth_axis_percent": 0.14, "mean_tensile_stress_in_plane_GPa": -0.4, "mean_bond_lengths_A": {"Al–As": 2.449, "Ga–As": 2.451}, "band_gap_eV": {"HSE06": 2.05, "HSE06 with spin–orbit coupling": 1.954}, "HSE06_valleys_above_conduction_edge_eV": {"X": [0.01, 0.02, 0.0], "Δ": [0.12, 0.12, 0.11], "Γ": [0.43], "L": [0.53, 0.53, 0.52, 0.5]}, "splitting_of_top_two_valence_bands_from_its_parents_under_this_strain_eV": 0.017, "small_cells_own_highest_level_above_the_valence_edge_eV": -0.001, "structure_before_relaxing": {"cell_A": [[7.992, 0.0, 0.0], [0.0, 11.302, 0.0], [0.0, 0.0, 8.017]], "symbols": ["Al", "As", "Al", "As", "Al", "As", "Al", "As", "Al", "As", "Al", "As", "Ga", "As", "Ga", "As", "Al", "As", "Al", "As", "Ga", "As", "Al", "As", "Al", "As", "Al", "As", "Ga", "As", "Al", "As"], "positions_A": [[0.0, 0.0, 1.002], [0.0, 1.413, 3.006], [1.998, 2.826, 3.006], [1.998, 4.238, 1.002], [0.0, 0.0, 5.01], [0.0, 1.413, 7.015], [1.998, 2.826, 7.015], [1.998, 4.238, 5.01], [0.0, 5.651, 1.002], [0.0, 7.064, 3.006], [1.998, 8.476, 3.006], [1.998, 9.889, 1.002], [0.0, 5.651, 5.01], [0.0, 7.064, 7.015], [1.998, 8.476, 7.015], [1.998, 9.889, 5.01], [3.996, 0.0, 1.002], [3.996, 1.413, 3.006], [5.994, 2.826, 3.006], [5.994, 4.238, 1.002], [3.996, 0.0, 5.01], [3.996, 1.413, 7.015], [5.994, 2.826, 7.015], [5.994, 4.238, 5.01], [3.996, 5.651, 1.002], [3.996, 7.064, 3.006], [5.994, 8.476, 3.006], [5.994, 9.889, 1.002], [3.996, 5.651, 5.01], [3.996, 7.064, 7.015], [5.994, 8.476, 7.015], [5.994, 9.889, 5.01]]}, "structure_after_relaxing": {"cell_A": [[7.992, 0.0, 0.0], [0.0, 11.302, 0.0], [0.0, 0.0, 8.018]], "symbols": ["Al", "As", "Al", "As", "Al", "As", "Al", "As", "Al", "As", "Al", "As", "Ga", "As", "Ga", "As", "Al", "As", "Al", "As", "Ga", "As", "Al", "As", "Al", "As", "Al", "As", "Ga", "As", "Al", "As"], "positions_A": [[-0.0, 0.001, 1.001], [0.001, 1.412, 3.007], [1.997, 2.828, 3.007], [1.999, 4.236, 1.003], [-0.001, 0.004, 5.013], [-0.0, 1.414, 7.016], [1.997, 2.828, 7.016], [1.998, 4.235, 5.012], [0.002, 5.65, 1.004], [-0.0, 7.065, 3.006], [2.0, 8.474, 3.009], [1.998, 9.887, 1.004], [0.001, 5.654, 5.012], [-0.003, 7.064, 7.017], [1.999, 8.476, 7.013], [1.995, 9.889, 5.009], [3.996, -0.002, 1.001], [3.995, 1.413, 3.005], [5.994, 2.828, 3.006], [5.993, 4.238, 1.001], [3.995, -0.001, 5.013], [3.996, 1.414, 7.017], [5.994, 2.827, 7.016], [5.994, 4.236, 5.012], [3.994, 5.65, 1.003], [3.997, 7.063, 3.005], [5.992, 8.477, 3.009], [5.994, 9.886, 1.002], [3.995, 5.654, 5.011], [3.998, 7.062, 7.018], [5.992, 8.481, 7.013], [5.996, 9.888, 5.01]]}}, "superlattice_before_relaxing": {"cell_A": [[7.992, 0.0, 0.0], [0.0, 11.302, 0.0], [0.0, 0.0, 32.024]], "symbols": ["Ge", "Ge", "Ge", "Ge", "Ge", "Ge", "Ge", "Ge", "Ge", "Ge", "Ge", "Ge", "Ge", "Ge", "Ge", "Ge", "Ge", "Ge", "Ge", "Ge", "Ge", "Ge", "Ge", "Ge", "Ge", "Ge", "Ge", "Ge", "Ge", "Ge", "Ge", "Ge", "Ge", "Ge", "Ge", "Ge", "Ge", "Ge", "Ge", "Ge", "Ge", "Ge", "Ge", "Ge", "Ge", "Ge", "Ge", "Ge", "Ge", "Ge", "Ge", "Ge", "Ge", "Ge", "Ge", "Ge", "Ge", "Ge", "Ge", "Ge", "Ge", "Ge", "Ge", "Ge", "Al", "As", "Al", "As", "Al", "As", "Al", "As", "Al", "As", "Al", "As", "Ga", "As", "Ga", "As", "Al", "As", "Al", "As", "Ga", "As", "Al", "As", "Al", "As", "Al", "As", "Ga", "As", "Al", "As", "Al", "As", "Al", "As", "Al", "As", "Al", "As", "Al", "As", "Al", "As", "Ga", "As", "Ga", "As", "Al", "As", "Al", "As", "Ga", "As", "Al", "As", "Al", "As", "Al", "As", "Ga", "As", "Al", "As"], "positions_A": [[0.0, 0.0, 0.999], [0.0, 1.413, 2.998], [1.998, 2.826, 2.998], [1.998, 4.238, 0.999], [0.0, 0.0, 4.996], [0.0, 1.413, 6.994], [1.998, 2.826, 6.994], [1.998, 4.238, 4.996], [0.0, 0.0, 8.993], [0.0, 1.413, 10.991], [1.998, 2.826, 10.991], [1.998, 4.238, 8.993], [0.0, 0.0, 12.99], [0.0, 1.413, 14.988], [1.998, 2.826, 14.988], [1.998, 4.238, 12.99], [0.0, 5.651, 0.999], [0.0, 7.064, 2.998], [1.998, 8.477, 2.998], [1.998, 9.889, 0.999], [0.0, 5.651, 4.996], [0.0, 7.064, 6.994], [1.998, 8.477, 6.994], [1.998, 9.889, 4.996], [0.0, 5.651, 8.993], [0.0, 7.064, 10.991], [1.998, 8.477, 10.991], [1.998, 9.889, 8.993], [0.0, 5.651, 12.99], [0.0, 7.064, 14.988], [1.998, 8.477, 14.988], [1.998, 9.889, 12.99], [3.996, 0.0, 0.999], [3.996, 1.413, 2.998], [5.994, 2.826, 2.998], [5.994, 4.238, 0.999], [3.996, 0.0, 4.996], [3.996, 1.413, 6.994], [5.994, 2.826, 6.994], [5.994, 4.238, 4.996], [3.996, 0.0, 8.993], [3.996, 1.413, 10.991], [5.994, 2.826, 10.991], [5.994, 4.238, 8.993], [3.996, 0.0, 12.99], [3.996, 1.413, 14.988], [5.994, 2.826, 14.988], [5.994, 4.238, 12.99], [3.996, 5.651, 0.999], [3.996, 7.064, 2.998], [5.994, 8.477, 2.998], [5.994, 9.889, 0.999], [3.996, 5.651, 4.996], [3.996, 7.064, 6.994], [5.994, 8.477, 6.994], [5.994, 9.889, 4.996], [3.996, 5.651, 8.993], [3.996, 7.064, 10.991], [5.994, 8.477, 10.991], [5.994, 9.889, 8.993], [3.996, 5.651, 12.99], [3.996, 7.064, 14.988], [5.994, 8.477, 14.988], [5.994, 9.889, 12.99], [7.991, 0.001, 16.988], [0.001, 1.412, 18.995], [1.997, 2.828, 18.994], [1.999, 4.236, 16.99], [7.991, 0.004, 21.001], [7.992, 1.414, 23.003], [1.997, 2.828, 23.004], [1.998, 4.235, 20.999], [0.002, 5.65, 16.991], [7.992, 7.065, 18.993], [2.0, 8.474, 18.996], [1.998, 9.887, 16.992], [0.001, 5.654, 20.999], [7.989, 7.064, 23.005], [1.999, 8.476, 23.0], [1.995, 9.889, 20.997], [3.996, 11.3, 16.988], [3.995, 1.413, 18.993], [5.994, 2.828, 18.994], [5.993, 4.238, 16.989], [3.995, 11.301, 21.0], [3.996, 1.414, 23.004], [5.994, 2.827, 23.003], [5.994, 4.236, 21.0], [3.994, 5.65, 16.991], [3.997, 7.063, 18.992], [5.992, 8.477, 18.996], [5.994, 9.886, 16.99], [3.995, 5.654, 20.999], [3.998, 7.062, 23.006], [5.992, 8.481, 23.0], [5.996, 9.888, 20.998], [7.991, 0.001, 25.006], [0.001, 1.412, 27.013], [1.997, 2.828, 27.012], [1.999, 4.236, 25.008], [7.991, 0.004, 29.019], [7.992, 1.414, 31.021], [1.997, 2.828, 31.022], [1.998, 4.235, 29.017], [0.002, 5.65, 25.009], [7.992, 7.065, 27.012], [2.0, 8.474, 27.014], [1.998, 9.887, 25.01], [0.001, 5.654, 29.017], [7.989, 7.064, 31.023], [1.999, 8.476, 31.018], [1.995, 9.889, 29.015], [3.996, 11.3, 25.006], [3.995, 1.413, 27.011], [5.994, 2.828, 27.012], [5.993, 4.238, 25.007], [3.995, 11.301, 29.018], [3.996, 1.414, 31.023], [5.994, 2.827, 31.022], [5.994, 4.236, 29.018], [3.994, 5.65, 25.009], [3.997, 7.063, 27.01], [5.992, 8.477, 27.015], [5.994, 9.886, 25.008], [3.995, 5.654, 29.017], [3.998, 7.062, 31.024], [5.992, 8.481, 31.018], [5.996, 9.888, 29.016]]}, "superlattice_after_relaxing": {"cell_A": [[7.992, 0.0, 0.0], [0.0, 11.302, 0.0], [0.0, 0.0, 32.024]], "symbols": ["Ge", "Ge", "Ge", "Ge", "Ge", "Ge", "Ge", "Ge", "Ge", "Ge", "Ge", "Ge", "Ge", "Ge", "Ge", "Ge", "Ge", "Ge", "Ge", "Ge", "Ge", "Ge", "Ge", "Ge", "Ge", "Ge", "Ge", "Ge", "Ge", "Ge", "Ge", "Ge", "Ge", "Ge", "Ge", "Ge", "Ge", "Ge", "Ge", "Ge", "Ge", "Ge", "Ge", "Ge", "Ge", "Ge", "Ge", "Ge", "Ge", "Ge", "Ge", "Ge", "Ge", "Ge", "Ge", "Ge", "Ge", "Ge", "Ge", "Ge", "Ge", "Ge", "Ge", "Ge", "Al", "As", "Al", "As", "Al", "As", "Al", "As", "Al", "As", "Al", "As", "Ga", "As", "Ga", "As", "Al", "As", "Al", "As", "Ga", "As", "Al", "As", "Al", "As", "Al", "As", "Ga", "As", "Al", "As", "Al", "As", "Al", "As", "Al", "As", "Al", "As", "Al", "As", "Al", "As", "Ga", "As", "Ga", "As", "Al", "As", "Al", "As", "Ga", "As", "Al", "As", "Al", "As", "Al", "As", "Ga", "As", "Al", "As"], "positions_A": [[-0.004, 0.022, 1.041], [0.001, 1.512, 2.99], [1.998, 2.927, 3.001], [1.999, 4.264, 0.959], [-0.0, 0.087, 4.986], [0.0, 1.497, 6.988], [1.998, 2.911, 7.003], [1.998, 4.323, 5.005], [0.0, 0.085, 8.987], [0.0, 1.498, 10.984], [1.998, 2.912, 11.003], [1.998, 4.323, 9.002], [0.0, 0.1, 12.985], [0.0, 1.436, 15.028], [1.998, 2.845, 14.941], [1.998, 4.338, 12.998], [0.001, 5.674, 1.037], [-0.002, 7.161, 2.987], [1.998, 8.571, 3.005], [1.998, 9.919, 0.969], [-0.001, 5.736, 4.985], [-0.0, 7.148, 6.987], [1.998, 8.561, 7.002], [1.998, 9.975, 5.004], [-0.0, 5.736, 8.987], [0.0, 7.149, 10.984], [1.998, 8.562, 11.003], [1.998, 9.973, 9.002], [0.0, 5.751, 12.986], [0.0, 7.088, 15.029], [1.998, 8.497, 14.942], [1.998, 9.989, 12.998], [4.0, 0.023, 1.037], [3.995, 1.512, 2.988], [5.993, 2.926, 2.999], [5.992, 4.265, 0.957], [3.996, 0.087, 4.985], [3.996, 1.497, 6.988], [5.994, 2.911, 7.002], [5.994, 4.322, 5.004], [3.996, 0.085, 8.987], [3.996, 1.498, 10.984], [5.994, 2.912, 11.003], [5.994, 4.323, 9.002], [3.996, 0.1, 12.986], [3.996, 1.437, 15.029], [5.994, 2.845, 14.941], [5.994, 4.338, 12.998], [3.995, 5.675, 1.039], [3.998, 7.162, 2.988], [5.994, 8.578, 3.004], [5.993, 9.91, 0.958], [3.996, 5.736, 4.985], [3.996, 7.148, 6.987], [5.994, 8.562, 7.003], [5.994, 9.975, 5.006], [3.996, 5.736, 8.987], [3.996, 7.149, 10.984], [5.994, 8.562, 11.004], [5.994, 9.974, 9.002], [3.996, 5.751, 12.986], [3.996, 7.089, 15.029], [5.994, 8.497, 14.942], [5.994, 9.989, 12.998], [7.992, -0.043, 16.995], [0.001, 1.329, 19.024], [1.998, 2.737, 19.001], [1.999, 4.181, 17.013], [7.991, -0.075, 21.019], [7.992, 1.336, 23.014], [1.998, 2.748, 22.998], [1.998, 4.157, 20.997], [0.0, 5.607, 16.995], [7.992, 6.98, 19.022], [2.0, 8.383, 19.005], [1.998, 9.831, 17.016], [0.001, 5.575, 21.019], [7.988, 6.987, 23.017], [1.999, 8.398, 22.996], [1.994, 9.811, 20.995], [3.996, 11.257, 16.995], [3.996, 1.329, 19.021], [5.994, 2.736, 19.002], [5.994, 4.18, 17.013], [3.995, 11.222, 21.019], [3.996, 1.337, 23.016], [5.994, 2.748, 22.999], [5.994, 4.157, 20.997], [3.996, 5.606, 16.994], [3.997, 6.978, 19.02], [5.993, 8.385, 19.004], [5.994, 9.831, 17.015], [3.995, 5.575, 21.019], [3.999, 6.986, 23.017], [5.993, 8.403, 22.996], [5.997, 9.81, 20.996], [7.992, -0.079, 25.01], [0.001, 1.333, 27.013], [1.998, 2.744, 26.992], [1.999, 4.158, 24.996], [7.993, -0.089, 29.009], [7.991, 1.358, 30.993], [1.997, 2.785, 31.017], [1.998, 4.149, 28.986], [0.002, 5.57, 25.012], [7.992, 6.986, 27.01], [2.0, 8.393, 26.999], [1.998, 9.809, 25.001], [0.003, 5.565, 29.011], [7.996, 7.015, 30.996], [1.999, 8.453, 31.047], [1.994, 9.799, 28.992], [3.996, 11.22, 25.008], [3.996, 1.334, 27.008], [5.994, 2.746, 26.992], [5.993, 4.16, 24.995], [3.993, 11.208, 29.008], [3.996, 1.36, 30.991], [5.995, 2.786, 31.016], [5.994, 4.152, 28.986], [3.994, 5.57, 25.012], [3.996, 6.985, 27.009], [5.993, 8.394, 26.995], [5.994, 9.809, 24.997], [3.993, 5.565, 29.011], [3.991, 7.013, 30.997], [5.992, 8.434, 31.014], [5.997, 9.802, 28.986]]}, "run_times": ["r²SCAN+rVV10 relaxation of a strained layer in VASP, 2 runs (4 to 32 atoms): 121 to 367 s each on 16 vCPUs (AMD EPYC).", "r²SCAN and HSE06 levels of a strained layer in VASP, 2 runs (4 to 32 atoms): 413 to 555 s each on 16 vCPUs (AMD EPYC).", "r²SCAN levels of a strained layer, without and with spin–orbit coupling, in VASP, 2 runs (4 to 32 atoms): 45 to 401 s each on 16 vCPUs (AMD EPYC).", "r²SCAN relaxation of the superlattice in VASP (128 atoms): 1,515 s on 60 vCPUs (AMD EPYC)."]}